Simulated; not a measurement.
{"formula": "Sc3InS6", "space_group": "R3", "property": "point defect", "of": {"defect": "interstitial H"}, "method": {"name": "r²SCAN supercell at one k-point, searched from several starting structures in PBEsol, corrected for its size, and set against HSE06's band edges", "program": "VASP 6.6.1, with our DFT code for the band edges and the permittivity, and pydefect 0.10.1 for the correction", "known_error": "Hydrogen's levels were 0.07 eV from measured ones on average in eight semiconductors; formation energies were 0.5 eV off for Schottky and Frenkel pairs, nearly all in halides, and a like calculation of neutral oxygen vacancies was 0.8 eV off."}, "notes": ["Charges from +1 to −1 were calculated, in a supercell of 50 atoms whose images lie 9.5 Å apart. There, at one mean-value k-point, away from Γ, VASP relaxed twelve defect structures with PBEsol, and then, with r²SCAN, the best at each charge that the defect held. A relaxation stops, often at its first step in the second functional, once it is predicted to gain under 4 meV more in the first or 8 meV in the second, and that gain is counted. One that runs out of steps may have up to 50 meV left. The size correction (after Kumagai and Oba) uses a static permittivity of 20 to 23 by axis.", "Only its likeliest places were calculated, so a lower one may have been missed. Only the nearest neighbours are listed, so longer bonds may be left out. HSE06 often makes so wide a gap too narrow, by a few tenths of an eV or, in the widest, by over 2 eV, so levels may lie further from one edge or both than is given, and one just inside the true gap may be missed. The edges' error also passes into the formation energies of charged states, and of those with a shallow or localised carrier.", "The remaining notes are on the crystal's structure and ground state.", "The gap in r²SCAN is typically 20 to 30% too narrow, by our tests."], "values": {"host_band_gap_eV": 2.4, "stable_charges": [1, -1], "transition_levels": [{"charges": "+1/-1", "above_valence_band_eV": 2.18, "below_conduction_band_eV": 0.22}], "formation_energy_with_fermi_level_at_valence_band_top_eV": {"+1": -0.23, "-1": 4.13}, "formation_energy_with_fermi_level_in_mid_gap_eV": 0.97, "growth_for_these_energies": {"favours_the_defect": "most", "chemical_potentials_from_elements_at_0_K_eV": {"H": -0.71}, "in_equilibrium_with": ["H₂ gas at 1000 K and 1 bar"]}}, "structure": {"cell": {"a": 6.495, "c": 17.626}, "sites": [["Sc", "3a", 0, 0, 0], ["Sc", "3a", 0, 0, 0.1958], ["Sc", "3a", 0, 0, 0.5049], ["In", "3a", 0, 0, 0.7017], ["S", "9b", 0.0015, 0.69, 0.5972], ["S", "9b", 0.0107, 0.3102, 0.0975]], "relaxed_in": "r²SCAN", "starting_structure": "a calculated one from the Alexandria database"}, "ground_state": {"method": "r²SCAN", "program": "our DFT code", "energy_above_hull_meV_per_atom": 45, "magnetic_order": "none"}, "notes_on_the_results": {"notes": ["Aligned by the mean electrostatic potential, HSE06's valence-band top lies 0.33 eV below r²SCAN's, and its conduction-band bottom 0.28 eV above r²SCAN's, whose gap is 1.80 eV with the supercell's settings. Unless it is said below, a deep level stays put while those edges move, so its depth changes by that edge's shift.", "The level (+1/−1) takes more than one electron at once (negative U), and there the charge 0 lies 0.20 eV higher by a hydrogen-like estimate.", "At a charge of +1, it has 1 S at 1.38 Å. At a charge of −1, it has 2 Sc at 1.85 to 1.91 Å and 1 S at 2.23 Å.", "H₂ is taken as no richer than at 1000 K and 1 bar, and all else is at 0 K. Steam and hydrogen's other gaseous compounds are counted only as solids at 0 K, so in a crystal that hydrogen reduces easily the true formation energy is higher. With the Fermi level less than 0.23 eV above the valence-band top its energy is below zero, so it would form until it had pushed the Fermi level back."]}, "run_times": {"this_property": ["Our DFT code, r²SCAN single point (10 atoms, 50 k-points): 7 s on 4 vCPUs (Intel Xeon 6975P-C).", "Our DFT code, HSE06 single point with band energies (10 atoms, 50 k-points, bands at 2 k-points): 57 s on 16 vCPUs (AMD EPYC).", "Our DFT code, r²SCAN single point with band energies (10 atoms, 98 k-points, bands at 4 k-points): 12 s on 4 vCPUs (Intel Xeon Platinum 8259CL).", "Our DFT code, r²SCAN DFPT Γ-point phonons, permittivity and Born charges with their ground state (10 atoms, 81 k-points, further k-points of its own for the field's response): 5 s on one H100 GPU.", "pydefect, finite-size charge corrections, 12 runs: 2 to 3 s each on 4 vCPUs (AMD EPYC), summing to 26 s.", "Its runs, timed or not, include those on the perfect crystal, and any on an element, but not those behind its hull of competing phases."]}}